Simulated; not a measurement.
{"conductor": "Ir (fcc)", "boundary": "Σ27 (552)[1-10] symmetric tilt boundary", "disorientation_deg": 31.6, "series": ["The resistance of grain boundaries in Ir (fcc): symmetric tilt about [1-10]", "The resistance of the Σ27 (552)[1-10] symmetric tilt boundary in cubic conductors"], "method": "Landauer transmission at zero bias between two semi-infinite perfect crystals, from plane-wave PAW DFT in our DFT code, in r²SCAN, PBEsol, LAK (the meta-GGA of Lebeda, Aschebrock and Kümmel) and PBEsol+SOC (with spin–orbit coupling), all on one structure. The junction's potential comes from a slab of 200 atoms, with about 15 Å or more of each crystal, k-points that span 38 Å or more, a Gaussian smearing of 0.1 eV and no search for lower electronic states. Each crystal's potential comes from a bulk run of its own. The plane waves fade out smoothly around 570 eV in r²SCAN, 330 eV in PBEsol, 570 eV in LAK and 330 eV in PBEsol+SOC. The conductance per area, G, is averaged over the electrons' energies at 300 K, with the atoms at rest, and is summed over 199 inequivalent k-points in r²SCAN, which the program refined. With G₁ and G₂ the perfect crystals' ballistic conductances, the specific resistance is 1/G − (1/G₁ + 1/G₂)/2, a formula that takes the arriving electrons' directions to be randomised. 1 fΩ m² is 10⁻¹⁵ Ω m². In r²SCAN, PBEsol, LAK and PBEsol+SOC we left out the program's second self-consistent run, at 300 K and on refined k-points.", "structure_found_by": "The clean boundary is flat, ordered and at 0 K. 2,017 trials on interatomic potentials, ranked by the learned potential PET-MAD, proposed its forms. r²SCAN relaxed the best in a periodic bicrystal, whose boundaries are about 17 Å apart, and this is the lowest that ended soundly, or the simplest that ties with it. It was then set between two perfect crystals at r²SCAN's lattice, which were held at the offset of that bicrystal's grains, and r²SCAN relaxed the 23 Å between them again, in a slab with about 7 Å or more of each.", "tests": "On 15 ordered grain boundaries in 11 conductors, 25 Å of each crystal in the slab changed the resistance by at most 0.5%. Relaxing a region about 10 Å thicker around each of those boundaries changed its resistance by at most 2%. As a second code, SIESTA with TBtrans repeated 200 of our smaller ordered boundaries in PBEsol, on the same structures and by the same formula. Of those, 95 had a guest, and 183 were drawn at random. It gave no result on 2 more. Our DFT code's whole resistance differed from SIESTA's by a median 1.3%, and by at most 20%.", "lab_check": "This method missed its lab check. As a share of what measured polycrystals show for each boundary crossed, which is itself uncertain by up to twofold, the median resistance of clean coincidence boundaries was about 90% in Al, 20% in Cu and 20% in Ni. Against less certain measurements it was about 50% in Au and 80% in Mo. Aluminium's coherent twin resisted 9 times as much as in its one measurement, in each of two programs. Earlier studies by this method missed too, as real boundaries in bulk metals resisted more than the calculated ones.", "results": {"r²SCAN": {"specific_resistance_fOhm_m2": 0.645, "conductance_per_fOhm_m2": 0.8686, "perfect_crystal's_ballistic_conductance_per_fOhm_m2": 1.98, "percent_of_channels_reflected": 56.1, "program's_estimate_of_the_k_sum's_error_in_the_conductance_percent": 0.8}, "PBEsol": {"specific_resistance_fOhm_m2": 0.622, "conductance_per_fOhm_m2": 0.8902, "perfect_crystal's_ballistic_conductance_per_fOhm_m2": 1.99, "percent_of_channels_reflected": 55.4, "program's_estimate_of_the_k_sum's_error_in_the_conductance_percent": 0.9}, "LAK": {"specific_resistance_fOhm_m2": 0.686, "conductance_per_fOhm_m2": 0.8334, "perfect_crystal's_ballistic_conductance_per_fOhm_m2": 1.95, "percent_of_channels_reflected": 57.2, "program's_estimate_of_the_k_sum's_error_in_the_conductance_percent": 0.9}, "PBEsol+SOC": {"specific_resistance_fOhm_m2": 0.689, "conductance_per_fOhm_m2": 0.821, "perfect_crystal's_ballistic_conductance_per_fOhm_m2": 1.89, "percent_of_channels_reflected": 56.5, "program's_estimate_of_the_k_sum's_error_in_the_conductance_percent": 0.8}}, "range_across_methods_as_percent_of_their_mean": 10.1, "resistivity_that_one_such_boundary_across_a_line_every_10_nm_would_add_uOhm_cm": {"r²SCAN": 6.45, "PBEsol": 6.22, "LAK": 6.86, "PBEsol+SOC": 6.89}, "copper_calculated_likewise": {"boundary": "Σ27 (552)[1-10] symmetric tilt boundary", "specific_resistance_fOhm_m2": {"r²SCAN": 0.241, "PBEsol": 0.238, "LAK": 0.248}, "this_boundary's_over_that": {"r²SCAN": 2.7, "PBEsol": 2.6, "LAK": 2.8}}, "the_boundary": {"about": "In r²SCAN, for the clean boundary in the periodic bicrystal. A bond joins atoms within 3.28 Å. An atom is disturbed if its neighbours lie, as a root mean square, over a tenth of the shortest bond from their places in either grain.", "lattice_constants_A": [3.845, 3.845, 3.845], "energy_J_m2": 1.491, "excess_volume_A3_per_A2": 0.33, "repeat's_area_A2": 54.3, "the_boundary's_plane_is": "a glide plane", "disturbed_atoms_per_nm2": 36.8, "net_bonds_missing_per_nm2": 29.5, "shortest_distances_A": {"bicrystal": {"Ir–Ir": 2.49}, "bulk": {"Ir–Ir": 2.72}}}, "its_electrons": {"method": "r²SCAN", "percent_reflected_at_0.15_eV_below_the_Fermi_level_at_it_and_0.15_eV_above": [56, 56, 55], "least_and_most_Bader_charge_e": {"between_the_crystals": {"Ir": [-0.04, 0.05]}, "in_the_lower_crystal": {"Ir": 0.0}}}, "structure": {"repeat_in_the_plane_A": [[2.7188, 0.0, 0.0], [0.0, 19.9791, 0.0]], "lower_crystal": {"fills_the_heights_below_A": 5.657, "vectors_A": [[-2.7188, 0.0, 0.0], [0.0, -19.9791, 0.0], [1.3594, -5.9197, 0.2616]], "atoms_A": [["Ir", 2.039, 7.955, 8.405]]}, "atoms_between_A": [["Ir", 2.039, 7.217, 5.79], ["Ir", 0.68, 1.297, 6.049], ["Ir", 2.039, 15.352, 6.306], ["Ir", 0.68, 9.435, 6.58], ["Ir", 2.039, 3.525, 6.837], ["Ir", 0.68, 17.576, 7.097], ["Ir", 2.039, 11.652, 7.365], ["Ir", 0.68, 5.741, 7.613], ["Ir", 2.039, 19.798, 7.877], ["Ir", 0.68, 13.877, 8.139], ["Ir", 2.039, 7.965, 8.42], ["Ir", 0.68, 2.046, 8.652], ["Ir", 2.039, 16.09, 8.917], ["Ir", 0.68, 10.19, 9.208], ["Ir", 2.039, 4.273, 9.463], ["Ir", 0.68, 18.315, 9.704], ["Ir", 2.039, 12.409, 9.985], ["Ir", 0.68, 6.479, 10.233], ["Ir", 2.039, 0.574, 10.494], ["Ir", 0.68, 14.618, 10.769], ["Ir", 2.039, 8.697, 11.032], ["Ir", 0.68, 2.792, 11.271], ["Ir", 2.039, 16.823, 11.537], ["Ir", 0.68, 10.924, 11.83], ["Ir", 2.039, 4.991, 12.071], ["Ir", 0.68, 19.055, 12.278], ["Ir", 2.039, 13.138, 12.621], ["Ir", 0.68, 7.204, 12.855], ["Ir", 2.039, 1.313, 13.079], ["Ir", 0.68, 15.346, 13.375], ["Ir", 2.039, 9.452, 13.632], ["Ir", 0.68, 3.503, 13.943], ["Ir", 2.039, 17.58, 14.107], ["Ir", 0.68, 11.684, 14.442], ["Ir", 2.039, 5.709, 14.698], ["Ir", 0.68, 19.823, 14.856], ["Ir", 2.039, 13.861, 15.281], ["Ir", 0.68, 7.918, 15.377], ["Ir", 2.039, 1.996, 15.788], ["Ir", 0.68, 16.14, 15.937], ["Ir", 0.68, 4.193, 16.521], ["Ir", 2.039, 18.334, 16.624], ["Ir", 0.68, 10.481, 16.627], ["Ir", 0.68, 0.492, 17.514], ["Ir", 2.039, 8.345, 17.517], ["Ir", 0.68, 14.182, 17.62], ["Ir", 0.68, 6.151, 18.204], ["Ir", 2.039, 11.986, 18.353], ["Ir", 0.68, 17.907, 18.764], ["Ir", 2.039, 3.871, 18.861], ["Ir", 0.68, 9.834, 19.285], ["Ir", 2.039, 15.699, 19.443], ["Ir", 0.68, 1.694, 19.699], ["Ir", 2.039, 7.59, 20.035], ["Ir", 0.68, 13.493, 20.199], ["Ir", 2.039, 19.441, 20.509], ["Ir", 0.68, 5.357, 20.766], ["Ir", 2.039, 11.302, 21.062], ["Ir", 0.68, 17.193, 21.286], ["Ir", 2.039, 3.149, 21.52], ["Ir", 0.68, 9.066, 21.863], ["Ir", 2.039, 14.98, 22.071], ["Ir", 0.68, 0.935, 22.311], ["Ir", 2.039, 6.834, 22.605], ["Ir", 0.68, 12.781, 22.87], ["Ir", 2.039, 18.687, 23.109], ["Ir", 0.68, 4.628, 23.372], ["Ir", 2.039, 10.564, 23.648], ["Ir", 0.68, 16.469, 23.908], ["Ir", 2.039, 2.42, 24.156], ["Ir", 0.68, 8.325, 24.438], ["Ir", 2.039, 14.262, 24.678], ["Ir", 0.68, 0.2, 24.933], ["Ir", 2.039, 6.1, 25.224], ["Ir", 0.68, 12.036, 25.49], ["Ir", 2.039, 17.955, 25.722], ["Ir", 0.68, 3.887, 26.002], ["Ir", 2.039, 9.809, 26.265], ["Ir", 0.68, 15.73, 26.528], ["Ir", 2.039, 1.663, 26.777], ["Ir", 0.68, 7.586, 27.044], ["Ir", 2.039, 13.515, 27.305], ["Ir", 0.68, 19.425, 27.562], ["Ir", 2.039, 5.362, 27.835], ["Ir", 0.68, 11.287, 28.092], ["Ir", 2.039, 17.207, 28.351]], "upper_crystal": {"fills_the_heights_above_A": 28.484, "vectors_A": [[2.7188, 0.0, 0.0], [0.0, 19.9791, 0.0], [-1.3594, 5.9197, 0.2616]], "atoms_A": [["Ir", 0.68, 12.024, 25.475]]}}, "run_times": ["r²SCAN relaxation between two leads, in our DFT code (140 atoms): 258 s on 32 vCPUs (AMD EPYC).", "r²SCAN transmission in our DFT code (200 atoms): 4,913 s on 32 vCPUs (Intel Xeon).", "PBEsol transmission in our DFT code (200 atoms): 2,036 s on 32 vCPUs (Intel Xeon).", "LAK transmission in our DFT code (200 atoms): 2,676 s on 32 vCPUs (Intel Xeon).", "PBEsol+SOC transmission in our DFT code (200 atoms): 542 s on one H100."]}